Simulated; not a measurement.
{"material": "amorphous SiO₂/largely crystalline HfO₂ with an oxide layer of 75% Tm and 25% C", "family": "dipole layers between amorphous silica and largely crystalline hafnia", "design": {"dopant": "Tm", "codopant": "C", "share": 25}, "added_cations_1e14_per_cm2": {"C": 1.81, "Tm": 5.44}, "method": "Learned potentials made this structure. NEP89 quenched the two films, and PET-MAD relaxed them, and then, with every mass set to 25 u, melted the middle of the stack at 5000 K, held it at 3200 K for 4.5 ps, cooled it to 1400 K in 9 ps and then to 100 K, and relaxed it. r²SCAN in our DFT code at 500 eV (PAW, Γ point, dipole correction) then relaxed it for up to 12 steps, towards 0.12 eV/Å. Atoms tagged 0 stayed where the potentials put them, and those tagged 2 moved as one body. The undoped stacks' and crystalline oxides' values were calculated beforehand in our DFT code, with the same PAW files. A threshold shift is the vacuum step of a blank, which is the same stack with a layer of HfO₂, less this stack's. The learned potential is poor for open 4f shells, so it melted Lu in place of Tm, and only the DFT relaxation tells the two apart. There Tm is trivalent, with its 4f electrons held in the core, so their levels are left out of the gap. In trials with C alone, no chain of bonds joined the silica to the hafnia in 12 of 16 cells. The shift of such a cell is that of two separate faces with the oxide between them, and not of a bonded gate stack. About half of the carbon was free CO₂.", "check_against_measurements": "This method missed its check: for six elements, differences between mean shifts were 0.32 V off, where 0.25 was allowed and predicting no change gives 0.44. That supports a large change's direction, and not its size. The other quantities are unchecked. No measured shift was compared for C. No measured shift was compared for Tm.", "limits": "There is no silicon channel, gate metal or fixed charge, and the layer was put at the interface by hand. The potentials have no explicit long-range electrostatics. PET-MAD's energies favour large dipoles more than r²SCAN's do, so it probably exaggerates differences between layers. The slab's free faces can set its gap. The melt's height is fixed by an assumed volume for each oxide, which the added thickness mostly repeats.", "note": "This is one small glass. Its step scatters from glass to glass by 0.6 to 1.2 V, depending on the layer, so only the mean of many is a prediction. A state's shares are as our DFT code divides it among the atoms, and another division would give other shares.", "caution": "Some of these results are doubtful; see the notes after them.", "zero_of_the_shifts": "The blank only adds HfO₂ to HfO₂, which should shift nothing, yet its vacuum step lies 0.26 ± 0.05 V from that of the stack with no layer, for an unknown cause. So the zero of these shifts is unsure by about that much, and those from the blank were mostly more negative than the measured ones.", "threshold_shift_of_all_cells_V": {"mean": -0.318, "standard_error": 0.092, "cells": 124, "mean_from_the_stack_with_no_layer": -0.047}, "r2SCAN": {"vacuum_step_hafnia_less_silica_eV": -0.86, "slab_gap_eV": 4.111, "highest_filled_state_shares": {"O": 0.95, "Si": 0.0, "Hf": 0.04, "C": 0.0, "Tm": 0.0}, "lowest_empty_state_shares": {"O": 0.38, "Si": 0.0, "Hf": 0.62, "C": 0.0, "Tm": 0.0}, "threshold_shift_V": -1.046, "largest_force_left_eV_per_angstrom": 0.079, "dopants": {"C": {"effective_coordination_number": 2.95, "oxygen_bond_angstrom": 1.28, "share_of_its_oxygens_on_Si": 0.17, "share_of_its_oxygens_on_Hf": 0.17}, "Tm": {"effective_coordination_number": 4.96, "oxygen_bond_angstrom": 2.188, "share_of_its_oxygens_on_Si": 0.65, "share_of_its_oxygens_on_Hf": 0.31}}, "Si_O_Si_bridges": 40, "oxygens_on_one_Si": 16, "O_O_bonds": 0}, "structure_from_the_learned_potentials": {"cell_angstrom": [10.5, 10.5, 29.0], "elements": "O O O O O Si O Si O O O O Si O Si O Si O Si O O O O Si O Si Si Si O Si O O O Si O Si Si O Si Si O O Si O O Si O Si O O O O O O O Si Si O O O O Si O O O O O O Si O O Si O Hf O O O O Hf Hf O O Hf O O Hf O O Hf O Hf O O O O O Hf O Hf O O O O O O O Hf O O O Hf Hf Hf O O Hf O Hf Hf O O O Hf Hf Hf O O O O O O Hf Hf Hf O O Hf O O O O O O Hf O O C Tm O Tm O O O Tm C O O O O O O Tm Tm O Tm", "tags": "000101110101011001100000000101101110000000101101110011000101111110111101122221211211221121212222121122221221211221121212221111222112111211111212111111111111111111111", "positions_angstrom": [[1.98, 3.914, 7.773], [7.871, 2.614, 7.891], [5.545, 5.747, 6.395], [3.519, 7.261, 10.41], [4.013, 0.08, 5.815], [3.156, 8.196, 14.242], [3.732, 2.587, 10.519], [0.731, 5.942, 11.321], [9.98, 6.447, 5.013], [0.206, 2.731, 11.578], [4.756, 4.007, 8.162], [6.189, 2.726, 9.914], [0.583, 4.335, 8.502], [7.65, 9.308, 9.538], [3.851, 8.719, 11.034], [0.914, 9.46, 8.752], [7.845, 2.907, 6.276], [2.412, 1.405, 12.413], [1.976, 0.032, 9.322], [8.814, 4.104, 5.754], [8.344, 1.584, 5.44], [6.611, 7.559, 8.072], [1.002, 4.284, 5.359], [5.262, 9.753, 6.431], [1.362, 9.98, 6.238], [8.335, 0.04, 5.963], [10.143, 5.045, 5.853], [8.027, 9.839, 14.161], [5.351, 8.254, 5.807], [3.837, 6.006, 11.38], [5.008, 0.386, 14.987], [2.798, 0.661, 8.066], [3.666, 8.598, 12.688], [7.722, 2.864, 9.452], [7.298, 0.705, 13.694], [9.176, 7.733, 5.651], [5.084, 4.227, 6.593], [10.095, 8.07, 6.948], [2.203, 3.553, 6.185], [0.196, 9.522, 7.304], [6.27, 3.27, 6.025], [4.989, 9.603, 8.018], [5.878, 1.395, 14.115], [9.394, 0.018, 7.218], [8.684, 1.838, 10.25], [4.792, 3.521, 9.703], [2.123, 1.965, 5.88], [3.644, 2.375, 12.17], [8.123, 4.501, 9.74], [4.712, 4.893, 10.572], [6.756, 10.362, 6.302], [8.835, 9.25, 5.034], [2.181, 9.273, 14.849], [5.392, 8.883, 10.515], [10.26, 2.956, 8.675], [2.582, 0.539, 6.467], [6.294, 7.138, 6.524], [2.933, 9.884, 10.431], [7.734, 7.048, 5.844], [5.126, 1.824, 12.688], [7.048, 9.018, 15.246], [0.827, 1.78, 12.784], [0.938, 2.663, 14.133], [3.554, 3.755, 13.038], [0.93, 1.048, 9.971], [10.331, 5.324, 7.456], [6.195, 2.867, 14.785], [0.774, 5.033, 9.935], [10.286, 2.146, 10.129], [9.234, 10.072, 15.221], [3.7, 4.014, 5.776], [6.183, 8.883, 9.026], [3.781, 2.904, 18.64], [1.786, 7.431, 22.459], [5.283, 0.748, 23.987], [0.035, 1.062, 22.161], [5.282, 3.555, 23.925], [0.805, 4.779, 16.084], [8.786, 2.181, 22.454], [0.205, 9.233, 19.259], [0.001, 3.518, 17.744], [1.783, 0.748, 23.982], [3.448, 8.147, 19.59], [9.104, 4.484, 16.313], [5.287, 8.808, 23.933], [5.287, 7.432, 22.464], [9.013, 4.894, 19.675], [1.511, 2.016, 20.065], [3.536, 10.097, 23.559], [1.351, 4.796, 19.946], [0.037, 10.099, 23.557], [5.641, 2.44, 20.39], [3.535, 1.063, 22.167], [8.786, 5.996, 23.984], [5.281, 5.995, 23.987], [7.04, 8.84, 21.982], [2.54, 1.247, 18.382], [0.035, 6.315, 22.165], [3.568, 4.451, 19.844], [3.252, 6.199, 18.668], [1.784, 5.995, 23.98], [3.535, 6.315, 22.164], [1.782, 3.555, 23.92], [7.035, 6.316, 22.172], [6.027, 10.395, 19.673], [3.529, 3.585, 21.97], [0.033, 4.844, 23.549], [4.095, 8.348, 17.622], [0.035, 8.835, 21.979], [8.834, 7.526, 20.399], [10.435, 6.302, 19.866], [3.531, 4.845, 23.551], [5.284, 2.181, 22.458], [6.844, 3.243, 18.117], [6.802, 5.614, 14.445], [7.037, 10.098, 23.563], [5.272, 7.759, 20.312], [1.784, 2.18, 22.451], [5.389, 9.626, 16.531], [1.789, 8.806, 23.928], [8.784, 3.557, 23.923], [0.03, 3.586, 21.966], [5.752, 1.545, 18.626], [3.708, 6.586, 16.686], [7.108, 3.986, 19.972], [4.32, 0.507, 17.653], [7.033, 3.589, 21.972], [7.036, 1.066, 22.173], [8.787, 8.807, 23.936], [10.481, 10.065, 17.46], [8.707, 2.416, 20.337], [7.034, 4.846, 23.556], [7.053, 8.769, 19.837], [10.435, 3.242, 19.757], [2.225, 9.829, 19.204], [8.79, 0.749, 23.984], [8.436, 9.758, 17.159], [1.737, 1.477, 16.733], [1.628, 7.566, 20.372], [7.853, 6.351, 10.962], [5.42, 5.047, 20.006], [3.544, 8.839, 21.977], [8.742, 9.868, 19.217], [8.787, 7.434, 22.464], [4.613, 8.086, 15.119], [6.952, 0.567, 17.107], [10.305, 4.272, 16.69], [6.949, 4.32, 16.21], [0.041, 5.347, 12.643], [6.298, 7.458, 13.788], [6.954, 8.478, 17.776], [2.685, 6.652, 14.754], [0.187, 7.405, 10.957], [5.731, 4.306, 13.167], [7.779, 5.092, 10.884], [7.375, 4.354, 11.814], [4.894, 6.282, 12.598], [8.052, 8.737, 12.948], [0.09, 0.424, 13.142], [0.038, 7.517, 18.331], [2.321, 5.714, 11.893], [1.529, 4.704, 13.954], [0.807, 0.292, 15.27], [5.134, 5.406, 16.589], [8.811, 8.277, 10.964]]}, "structure_after_r2SCAN": {"cell_angstrom": [10.5, 10.5, 29.0], "elements": "O O O O O Si O Si O O O O Si O Si O Si O Si O O O O Si O Si Si Si O Si O O O Si O Si Si O Si Si O O Si O O Si O Si O O O O O O O Si Si O O O O Si O O O O O O Si O O Si O Hf O O O O Hf Hf O O Hf O O Hf O O Hf O Hf O O O O O Hf O Hf O O O O O O O Hf O O O Hf Hf Hf O O Hf O Hf Hf O O O Hf Hf Hf O O O O O O Hf Hf Hf O O Hf O O O O O O Hf O O C Tm O Tm O O O Tm C O O O O O O Tm Tm O Tm", "tags": "000101110101011001100000000101101110000000101101110011000101111110111101122221211211221121212222121122221221211221121212221111222112111211111212111111111111111111111", "positions_angstrom": [[1.98, 3.914, 7.773], [7.871, 2.614, 7.891], [5.545, 5.747, 6.395], [3.559, 7.303, 10.247], [4.013, 0.08, 5.815], [3.167, 8.27, 14.091], [3.678, 2.621, 10.426], [0.762, 6.013, 11.25], [9.98, 6.447, 5.013], [0.27, 2.841, 11.481], [4.756, 4.007, 8.162], [6.206, 2.78, 9.931], [0.583, 4.335, 8.502], [7.667, 9.41, 9.413], [3.883, 8.746, 10.925], [0.914, 9.46, 8.752], [7.845, 2.907, 6.276], [2.42, 1.431, 12.344], [1.962, 0.053, 9.313], [8.814, 4.104, 5.754], [8.344, 1.584, 5.44], [6.611, 7.559, 8.072], [1.002, 4.284, 5.359], [5.262, 9.753, 6.431], [1.362, 9.98, 6.238], [8.335, 0.04, 5.963], [10.143, 5.045, 5.853], [8.07, 9.965, 13.928], [5.351, 8.254, 5.807], [3.845, 6.073, 11.258], [5.036, 0.494, 14.732], [2.798, 0.661, 8.066], [3.653, 8.645, 12.547], [7.729, 2.921, 9.442], [7.348, 0.83, 13.446], [9.176, 7.733, 5.651], [5.084, 4.227, 6.593], [10.095, 8.07, 6.948], [2.203, 3.553, 6.185], [0.196, 9.522, 7.304], [6.27, 3.27, 6.025], [4.989, 9.603, 8.018], [5.932, 1.505, 13.899], [9.394, 0.018, 7.218], [8.673, 1.902, 10.278], [4.794, 3.526, 9.682], [2.123, 1.965, 5.88], [3.631, 2.421, 12.081], [8.154, 4.567, 9.582], [4.737, 4.899, 10.555], [6.756, 10.362, 6.302], [8.835, 9.25, 5.034], [2.201, 9.346, 14.71], [5.449, 8.894, 10.488], [10.26, 2.956, 8.675], [2.582, 0.539, 6.467], [6.294, 7.138, 6.524], [2.974, 9.93, 10.37], [7.734, 7.048, 5.844], [5.156, 1.927, 12.489], [7.061, 9.158, 14.982], [0.829, 1.827, 12.656], [0.901, 2.685, 14.018], [3.538, 3.799, 12.94], [0.874, 1.016, 9.973], [10.331, 5.324, 7.456], [6.249, 2.978, 14.553], [0.774, 5.078, 9.895], [10.274, 2.164, 10.11], [9.255, 10.195, 14.999], [3.7, 4.014, 5.776], [6.208, 8.905, 8.991], [3.745, 3.102, 18.325], [1.717, 7.627, 22.128], [5.214, 0.944, 23.656], [-0.034, 1.257, 21.829], [5.213, 3.751, 23.593], [0.902, 4.862, 15.944], [8.718, 2.377, 22.123], [0.2, 9.431, 19.01], [-0.091, 3.526, 17.432], [1.714, 0.944, 23.651], [3.403, 8.327, 19.301], [9.184, 4.649, 15.969], [5.218, 9.004, 23.602], [5.218, 7.628, 22.132], [8.958, 5.058, 19.311], [1.467, 2.195, 19.779], [3.468, 10.292, 23.227], [1.267, 4.974, 19.592], [-0.032, 10.294, 23.225], [5.579, 2.621, 20.068], [3.466, 1.258, 21.835], [8.717, 6.191, 23.653], [5.212, 6.19, 23.655], [6.971, 9.036, 21.65], [2.55, 1.433, 18.106], [-0.034, 6.51, 21.833], [3.508, 4.617, 19.544], [3.205, 6.379, 18.409], [1.715, 6.19, 23.649], [3.466, 6.511, 21.833], [1.713, 3.751, 23.588], [6.966, 6.512, 21.84], [6.006, 10.562, 19.349], [3.46, 3.78, 21.638], [-0.036, 5.04, 23.218], [4.109, 8.506, 17.381], [-0.034, 9.031, 21.647], [8.754, 7.678, 20.08], [10.357, 6.486, 19.512], [3.462, 5.041, 23.219], [5.215, 2.376, 22.126], [6.835, 3.41, 17.817], [6.818, 5.731, 14.187], [6.968, 10.294, 23.231], [5.229, 7.94, 20.003], [1.715, 2.376, 22.12], [5.402, 9.762, 16.304], [1.72, 9.002, 23.597], [8.715, 3.752, 23.592], [-0.039, 3.782, 21.635], [5.747, 1.72, 18.315], [3.765, 6.714, 16.47], [7.048, 4.188, 19.654], [4.318, 0.674, 17.366], [6.964, 3.785, 21.64], [6.967, 1.262, 21.842], [8.718, 9.003, 23.605], [10.492, 10.336, 17.232], [8.636, 2.598, 20.021], [6.965, 5.041, 23.224], [7.012, 8.933, 19.538], [10.376, 3.398, 19.453], [2.22, 10.009, 18.909], [8.721, 0.945, 23.652], [8.45, 9.917, 16.918], [1.82, 1.669, 16.441], [1.534, 7.771, 20.036], [8.022, 6.501, 10.704], [5.354, 5.227, 19.703], [3.475, 9.034, 21.646], [8.726, 10.031, 18.963], [8.718, 7.63, 22.133], [4.643, 8.189, 14.918], [6.972, 0.724, 16.827], [10.335, 4.356, 16.428], [7.019, 4.466, 15.929], [0.058, 5.435, 12.562], [6.34, 7.589, 13.547], [6.941, 8.641, 17.488], [2.708, 6.727, 14.578], [0.326, 7.498, 10.872], [5.753, 4.4, 12.921], [7.879, 5.247, 10.698], [7.47, 4.575, 11.673], [4.891, 6.379, 12.457], [8.121, 8.852, 12.732], [0.068, 0.465, 12.911], [-0.076, 7.758, 18.013], [2.349, 5.779, 11.788], [1.569, 4.742, 13.831], [0.832, 0.407, 15.103], [5.21, 5.562, 16.399], [8.984, 8.462, 10.798]]}, "notes_on_the_results": {"known_limit": "Where our DFT code holds a lanthanide's 4f shell in the core, it uses pslibrary's PAW files with an added f projector. That projector was set by agreement with VASP, so a repeat in VASP isn't wholly independent. "}, "run_times": ["melt and quench of 2 cells with the learned potential PET-MAD, 64 runs (165 atoms): 2,733 to 6,020 s each on 4 vCPUs (AMD EPYC).", "r²SCAN relaxation in our DFT code, 126 runs (165 atoms): 150 to 1,183 s each on 16 vCPUs (AMD EPYC, Intel Xeon).", "HSE06 single point in our DFT code, 4 runs (165 atoms): 540 to 1,807 s each on 16 vCPUs (AMD EPYC, Intel Xeon)."]}